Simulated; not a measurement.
{"formula": "La2AgAlSe5", "space_group": "Cmc2_1", "property": "refractive index and optical absorption", "method": {"name": "r²SCAN+rVV10 by independent particles, moved to HSE06's gap, without excitons, local fields, phonons or spin–orbit coupling", "program": "dft", "known_error": "In our tests on 54 crystals with direct gaps over 1.2 eV, it missed the refractive index measured below the gap by 3% on average, while Abbe numbers were about a quarter too high, and absorption near the edge was often only half the measured."}, "notes": ["r²SCAN+rVV10 misplaces the f levels of La, so the transitions from or to them are unreliable.", "The onsets share the error of HSE06's gap. In our tests on 80 compounds of Cu or Ag, HSE06 missed the measured gap by 0.35 eV on average, and was usually too narrow.", "Coordinates of k are in the reciprocal axes of the conventional cell.", "The remaining notes are on the crystal's structure and ground state.", "r²SCAN+rVV10 puts Cu's and Ag's filled d levels too high, so such a compound's gap is typically 0.6 to 1.1 eV too narrow, and can close."], "caution": "Some of these results are doubtful; see the notes after them.", "values": {"refractive_index_at_long_wavelengths": 2.8, "electronic_permittivity": 7.86, "refractive_index_at_589_nm": 3.16, "refractive_index_at_589_nm_by_polarisation": {"along a": 3.14, "along b": 3.12, "along c": 3.21}, "birefringence_at_long_wavelengths": 0.02, "birefringence_at_589_nm": 0.096, "abbe_number": null, "onset_of_direct_absorption_at_1_per_μm_eV": 1.98, "onset_above_band_gap_eV": 0.12, "onset_of_direct_absorption_at_10_per_μm_eV": 2.96, "direct_absorption_at_589_nm_per_μm": 4.5, "efficiency_of_an_ideal_solar_cell_0.5_μm_thick_by_direct_absorption_percent": 21.6}, "structure": {"cell": {"a": 4.101, "b": 18.162, "c": 11.917}, "sites": [["Ag", "4a", 0, 0.2234, 0], ["La", "4a", 0, 0.1217, 0.3401], ["La", "4a", 0, 0.1273, 0.7216], ["Al", "4a", 0, 0.43, 0.5721], ["Se", "4a", 0, 0.0417, 0.9683], ["Se", "4a", 0, 0.2925, 0.3493], ["Se", "4a", 0, 0.3146, 0.6664], ["Se", "4a", 0, 0.3669, 0.0266], ["Se", "4a", 0, 0.4967, 0.746]], "relaxed_in": "r²SCAN+rVV10", "starting_structure": "a calculated one from the Alexandria database"}, "ground_state": {"method": "r²SCAN+rVV10", "program": "dft", "energy_above_hull_meV_per_atom": 32, "magnetic_order": "none"}, "notes_on_the_results": {"notes": ["Every transition is moved up by 0.43 eV, which makes the least direct gap 1.95 eV, as in HSE06. The band gap in HSE06 is 1.86 eV, and without phonons nothing is absorbed between the two.", "The transition across r²SCAN+rVV10's least direct gap, at a point near k = (0, 1, 0.33), is weak: its Kane energy 2|p|²/m is 0.19 eV, as a mean over polarisations (0.00 along a, 0.58 along b and 0.00 along c). The first transition at that point whose mean Kane energy is 1 eV or more lies 1.68 eV higher.", "Some polarisation reaches 1 per μm at 1.95 eV, and at 2.06 eV all of them do, a spread of 0.11 eV. By axis, it is first reached at 2.06 eV along a, 1.95 eV along b and 2.00 eV along c.", "Up to 9 eV, the mean ε₂, smoothed by 0.1 eV, has peaks of 7.4 at 3.6 eV and 11 at 5.4 eV.", "Light of 589 nm lies above the direct gap, so the index there is the real part of a complex one, which we haven't tested and which can change fast with the wavelength. The mean index rises by 0.1163 from 656 to 486 nm, for an Abbe number of 18.5, which doesn't count, since the crystal absorbs at or near those wavelengths.", "Sunlight (AM1.5G) offers 18.0 mA/cm² above the band gap of 1.86 eV, of which a film 500 nm thick on a mirror, with no reflection at its front, absorbs 15.1 by direct transitions. With only the radiative loss of a perfect absorber with that gap, a film's efficiency would be 21.6%."]}, "run_times": {"this_property": ["HSE06 single point with band energies (18 atoms, 60 k-points, bands at 5 k-points): 68 s on 32 vCPUs (AMD EPYC).", "r²SCAN+rVV10 single point with independent-particle optics (18 atoms, 40 k-points, 20-point k-mesh for the optics, 253 bands, k·p interpolation between the k-points): 3.1 min on 4 vCPUs (AMD EPYC).", "r²SCAN+rVV10 single point with independent-particle optics (18 atoms, 40 k-points, 1 k-point for the optics, 80 empty bands): 95 s on 4 vCPUs (AMD EPYC).", "Together these used 55 vCPU-minutes."]}}